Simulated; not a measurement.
{"formula": "Pr2RhNpO8", "space_group": "P-1", "property": "effective masses", "method": {"name": "r²SCAN without spin–orbit coupling or phonons, as the bare bands' conductivity masses, averaged over each edge's carriers at 300 K", "program": "Our DFT code and BoltzTraP2 26.3.1"}, "notes": ["A carrier's mass is the harmonic mean over directions.", "The distance to the next band is the least at one k-point, among the states within 0.1 eV of the edge.", "A density-of-states mass is that of one band with both spins which would hold as many carriers.", "Real 4f levels, which are left out, can lie within the gap, and then take the place of a band edge.", "The moments are held in their order, which a real crystal may have lost at 300 K. Another order, even of nearly the same energy, can halve or double a heavy mass.", "In reality an actinide's 5f bands are much changed by spin–orbit coupling and by correlation, which are left out, so the figures for any edge that is made of them are only a rough guide.", "Coordinates of k are in the reciprocal axes of the conventional cell.", "The remaining notes are on the crystal's structure and ground state.", "Pr is calculated as trivalent, with its 4f electrons held in the core, so their moment and levels are left out. Its PAW file is pslibrary's, regenerated with an added f projector that was set by agreement with VASP.", "Pr's filled 4f level can really lie above the anions' bands, and narrow the gap greatly.", "A partly filled 5f shell has several states in r²SCAN, and a calculation can end in one that is up to 0.1 eV per atom above the lowest, with another gap and another ranking of the magnetic orders.", "The ground state's moments on neptunium are the spins alone, without the orbital moments that spin–orbit coupling brings. The real moments on neptunium, and their order, may be quite different, or they may vanish.", "r²SCAN puts the filled 5f levels of neptunium too high and the empty ones too low, so the real gap may be much wider than r²SCAN's, as it was by 1.5 to 2 eV in our tests of three dioxides.", "r²SCAN can choose the wrong magnetic order, or give one to a crystal that really has none."], "caution": "Some of these results are doubtful; see the notes after them.", "structure": {"cell": {"a": 5.206, "b": 6.049, "c": 6.246, "alpha": 74.87, "beta": 75.25, "gamma": 70.91}, "sites": [["Pr", "2i", 0.389, 0.3473, 0.8283], ["Rh", "1a", 0, 0, 0], ["Np", "1b", 0, 0, 0.5], ["O", "2i", 0.209, 0.6607, 0.0346], ["O", "2i", 0.224, 0.0797, 0.694], ["O", "2i", 0.248, 0.6765, 0.5219], ["O", "2i", 0.2512, 0.0638, 0.1662]], "relaxed_in": "r²SCAN", "starting_structure": "a calculated one from the Alexandria database"}, "values": {"electron_mass_mₑ": 4.5, "electron_masses_by_direction_mₑ": {"at 4° from c": 2.5, "at 5° from [1−10]": 4.3, "at 23° from [11−1]": 41}, "electron_density_of_states_mass_mₑ": 4.7, "effective_density_of_conduction_states_at_300_K_per_cm3": 2.5e+20, "conduction_bottom_at": "near k = (−0.17, 0.32, 0.51)", "distance_to_the_next_conduction_band_of_its_spin_eV": 1.1, "distance_to_the_conduction_bottom_of_the_other_spin_eV": 1.16, "hole_mass_mₑ": 5.0, "hole_masses_by_direction_mₑ": {"at 12° from the normal to the ac plane": 2.5, "at 17° from [101]": 6.5, "at 11° from [10−1]": 20}, "hole_density_of_states_mass_mₑ": 4.5, "effective_density_of_valence_states_at_300_K_per_cm3": 2.4e+20, "valence_top_at": "zone-boundary point k = (0, 0.5, 0)", "distance_to_the_next_valence_band_of_its_spin_eV": 0.38, "distance_to_the_valence_top_of_the_other_spin_eV": 0.18}, "ground_state": {"method": "r²SCAN", "program": "our DFT code", "energy_above_hull_meV_per_atom": 4, "magnetic_order_without_4f_moments": "ferrimagnetic"}, "repeats": [{"of": "a calculation of effective masses", "report": ["Carrier masses, on the structure that our DFT code relaxed, by BoltzTraP2 on VASP's bands in r²SCAN without spin–orbit coupling, whose gap is 0.31 eV. They are averaged over the carriers in all of a band edge's valleys at 300 K, with one relaxation time. Below, k is in the reciprocal axes of the conventional cell.", "Electrons, whose edge lies at a point near k = (−0.19, 0.3, 0.5): 2.53 mₑ at 4° from c, 4.37 at 5° from [1−10] and 38.9 at 23° from [11−1], with a harmonic mean of 4.62. Their density-of-states mass, that of one band with both spins which would hold as many carriers as all their valleys do, is 4.83 mₑ. At the edge's own wavevector, the next band of its spin lies 1.34 eV higher. Among the states within 0.1 eV of the edge, that vertical distance falls to about 1.17 eV. The other spin's edge lies about 1.11 eV higher.", "Holes, whose edge lies at the zone-boundary point k = (0, 0.5, 0): 2.52 mₑ at 13° from the normal to the ac plane, 7.02 at 20° from a and 22.4 at 20° from the normal to the ab plane, with a harmonic mean of 5.13. Their density-of-states mass, that of one band with both spins which would hold as many carriers as all their valleys do, is 4.74 mₑ. At the edge's own wavevector, the next band of its spin lies 0.77 eV lower. Among the states within 0.1 eV of the edge, that vertical distance falls to about 0.30 eV. The other spin's edge lies about 0.16 eV lower.", "Each run chooses its own uniform k-mesh, which here has 288 points, so part of any difference from another run may be the mesh's.", "In reality an actinide's 5f bands are much changed by spin–orbit coupling and by correlation, which are left out, so the figures for any edge that is made of them are only a rough guide.", "The f projector that our DFT code uses for Pr was set by agreement with VASP, so the two codes aren't wholly independent here."], "run_times": {"this_calculation": ["BoltzTraP2, band interpolation and Boltzmann transport (12 atoms, 5 bands, 396 irreducible k-points): 5 s on 4 vCPUs (Intel Xeon)."]}}], "notes_on_the_results": {"notes": ["HSE06 puts the conduction bottom at zone-boundary point k = (0, 0.5, 0.5), so the electrons' masses may differ from these.", "The gap of these bands, 0.30 eV, is well under HSE06's, 1.63, but HSE06 can overstate the gaps of such compounds, so either may be the nearer.", "The real crystal may be a metal, without these band edges.", "The remaining notes are on the crystal's structure and ground state.", "The ground state leaves out spin–orbit coupling, which is strong on Rh, and can change or remove the moments, and with them the order and any gap."], "on_the_method": {"known_error": "We have no test on magnets or on bands as narrow as its electrons' and holes', whose masses depend strongly on the functional, and whose real carriers often hop as small polarons."}}, "run_times": {"this_property": ["Our DFT code, r²SCAN single point with band energies, 5 runs (12 atoms, 252 k-points, spin-polarised): from 39 s (bands at 2 k-points) to 96 s (bands at 302 k-points) on 16 vCPUs (Intel Xeon), summing to 6.3 min.", "BoltzTraP2, band interpolation and Boltzmann transport (12 atoms, 5 bands, 408 irreducible k-points): 4 s on 4 vCPUs (Intel Xeon).", "Together these used 1.7 vCPU-hours."]}}